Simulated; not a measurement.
{"formula": "ZnCrAs2O7", "space_group": "P2_1/c", "property": "effective masses", "method": {"name": "r²SCAN+U without spin–orbit coupling or phonons, as the bare bands' conductivity masses, averaged over each edge's carriers at 300 K", "program": "The DFT code and BoltzTraP2 26.3.1"}, "notes": ["A carrier's mass is the harmonic mean over directions.", "The distance to the next band is the least at one k-point, among the states within 0.1 eV of the edge.", "The moments are held in their order, which a real crystal may have lost at 300 K. Another order, even of nearly the same energy, can halve or double a heavy mass.", "Values are capped at 50 mₑ. A heavier mass is only rough, and the interpolation's noise can make it far too light.", "These masses can depend strongly on the U, and with the same U two codes differed by a quarter in one of our tests. Real carriers in such a crystal may hop as small polarons, which are left out.", "Coordinates of k are in the reciprocal axes of the conventional cell.", "The remaining notes are on the crystal's structure and ground state.", "In our tests on oxides, the gap in r²SCAN with a U missed measured ones by 0.5 eV on average, and was about as often too wide as too narrow.", "r²SCAN+U can choose the wrong magnetic order, or give one to a crystal that really has none."], "caution": "Some of these results are doubtful; see the notes after them.", "structure": {"cell": {"a": 7.229, "b": 8.554, "c": 9.603, "beta": 113.38}, "sites": [["Zn", "4e", 0.2326, 0.0648, 0.1108], ["Cr", "4e", 0.2884, 0.061, 0.6549], ["As", "4e", 0.0454, 0.7328, 0.7336], ["As", "4e", 0.463, 0.7313, 0.0321], ["O", "4e", 0.0118, 0.5897, 0.6064], ["O", "4e", 0.1463, 0.2442, 0.7085], ["O", "4e", 0.0995, 0.5964, 0.18], ["O", "4e", 0.239, 0.6593, 0.8953], ["O", "4e", 0.3714, 0.2431, 0.5511], ["O", "4e", 0.4336, 0.5982, 0.604], ["O", "4e", 0.4902, 0.0825, 0.3443]], "relaxed_in": "r²SCAN+U (U = 1 eV on Cr)", "starting_structure": "a calculated one from the Materials Project"}, "values": {"electron_mass_mₑ": 0.39, "electron_masses_by_direction_mₑ": {"at 2° from [10−1]": 0.37, "across that direction": 0.4}, "electron_density_of_states_mass_mₑ": 0.39, "effective_density_of_conduction_states_at_300_K_per_cm3": 6e+18, "conduction_bottom_at": "Γ", "distance_to_the_next_conduction_band_of_its_spin_eV": 1.41, "hole_mass_mₑ": 20, "hole_masses_by_direction_mₑ": {"at 19° from the normal to the ab plane": 7.4, "at 19° from a": "over 50", "along b": "over 50"}, "hole_density_of_states_mass_mₑ": 14, "effective_density_of_valence_states_at_300_K_per_cm3": 1.4e+21, "valence_top_at": "zone-boundary point k = (0.5, 0.5, 0)", "distance_to_the_next_valence_band_of_its_spin_eV": 0.01}, "ground_state": {"method": "r²SCAN+U", "program": "dft", "energy_above_hull_meV_per_atom": 123, "magnetic_order": "antiferromagnetic", "kind_of_order_is_decided_in_this_method": false}, "notes_on_the_results": {"notes": ["Holes, whose edge lies at the zone-boundary point k = (0.5, 0.5, 0): 7.38 mₑ at 19° from the normal to the ab plane, 97 at 19° from a and 340 along b, with a harmonic mean of 20.2. Their density-of-states mass, with all bands and valleys, is 14.3 mₑ. At the edge's own wavevector, the next band of its spin lies 0.09 eV lower. Among the states within 0.1 eV of the edge, that vertical distance falls to about 0.01 eV.", "The gap of these bands, 0.92 eV, is well under HSE06's, 2.14, but HSE06 can overstate the gaps of such compounds, so either may be the nearer.", "The remaining notes are on the crystal's structure and ground state.", "The crystal's relaxation moved far from the starting structure.", "The magnetic order is undecided, since the lowest states are too close to rank with confidence.", "The gap depends on the order: in r²SCAN+U and on the same k-points, another state, with a net moment of 4.0 μB per formula unit, has a gap that is 0.06 eV narrower."], "on_the_method": {"known_error": "We have no test on magnets or on bands as narrow as its holes', whose masses depend strongly on the functional and the U, and whose real carriers often hop as small polarons."}}, "run_times": {"this_property": ["r²SCAN+U single point with band energies, 5 runs (44 atoms, 72 k-points, spin-polarised): from 2.2 min (bands at 61 k-points) to 5.5 min (bands at 320 k-points) on 16 vCPUs (Intel Xeon), summing to 21 min.", "BoltzTraP2, band interpolation and Boltzmann transport (44 atoms, 6 bands, 503 irreducible k-points): 7 s on 4 vCPUs (AMD EPYC).", "Together these used 5.6 vCPU-hours."]}}